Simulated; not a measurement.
{"formula": "CaS", "space_group": "Fm-3m", "property": "the electronic and static permittivities, Born charges and optical vibrations at Γ", "method": {"name": "the dielectric response, starting from the crystal as relaxed in HSEsol", "program": "our DFT code", "run_in": "HSEsol", "as_run": ["Our DFT code calculated the response to a field and the vibrations at Γ by perturbation theory in HSEsol, for the relaxed crystal."], "by_quantity": ["birefringence: HSEsol, of the electrons alone, at long wavelengths; in size", "refractive index: HSEsol, of the electrons alone, at long wavelengths"], "in_general": "Perturbation theory gives the electronic permittivity and, except in most magnets, the Born charges. Where it can't take the ground state's functional, another stands in. Harmonic vibrations give the ions' part. Against measurements, r²SCAN's electronic permittivity was typically 5% off (HSE06's 2%), at worst 31% high or 66% low, and the top frequency 3%. Across 120 crystals, r²SCAN's static permittivity was typically 4% off below 20, and 21% above. Our DFT code gives the electrons' response and force constants. A repeat uses VASP. Our own scripts take slopes where runs give only forces or Berry phases, impose symmetry and sum rules, find the modes, and apply Gonze and Lee's formulas."}, "notes": ["Our DFT code calculated the response to a field and the vibrations at Γ by perturbation theory in HSEsol, for the relaxed crystal."], "values": {"electronic_permittivity": 4.56, "static_permittivity": 10.4, "refractive_index": 2.134, "birefringence": 0, "lowest_optical_vibration_at_Γ_in_cm⁻¹": 235, "highest_vibration_at_Γ_without_the_longitudinal_shift_in_cm⁻¹": 235, "highest_vibration_at_Γ_with_the_longitudinal_shift_in_cm⁻¹": 356}, "structure": {"cell": {"a": 5.646}, "sites": [["Ca", "4a", 0, 0, 0], ["S", "4b", 0.5, 0.5, 0.5]], "relaxed_in": "HSEsol", "starting_structure": "a measured one from the Crystallography Open Database"}, "notes_on_the_results": {"notes": ["Electronic permittivity ε∞, with the ions held: 4.56. Well below the gap and above the vibrations, the mean gives a refractive index of 2.134.", "Born charges in e, as means over directions: Ca +2.30, S −2.30.", "Static permittivity, with the ions free and the cell held: 10.4. The ions' part comes from the vibration at 235 cm⁻¹, whose kinetic energy is 56% S and 44% Ca.", "Optical vibrations at Γ, without the longitudinal shift, in cm⁻¹: 235* (×3). Those marked * are infrared-active. With the field that a long polar wave brings, the highest frequency in any direction is 356 cm⁻¹."]}, "run_times": {"this_calculation": ["Our DFT code, HSEsol DFPT Γ-point phonons with their ground state (2 atoms, 6×6×6 k-mesh): 37 s on 16 vCPUs (Intel Xeon).", "Our DFT code, HSEsol single point (2 atoms, 4×4×4 k-mesh): 4 s on 16 vCPUs (AMD EPYC).", "Our DFT code, HSEsol DFPT permittivity and Born charges with their ground state (2 atoms, 4×4×4 k-mesh, 4×4×4 k-mesh for the field's response in a reduced basis, 3×3×3 k-mesh for the exact exchange in that response): 18 s on 16 vCPUs (Intel Xeon).", "Together these used 16 vCPU-minutes."]}}